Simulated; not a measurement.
{"material": "amorphous SiO₂/largely crystalline HfO₂ with an oxide layer of 75% Sc and 25% Ge", "family": "dipole layers between amorphous silica and largely crystalline hafnia", "design": {"dopant": "Ge", "codopant": "Sc", "share": 75}, "added_cations_1e14_per_cm2": {"Ge": 1.81, "Sc": 5.44}, "method": "Learned potentials made this structure. NEP89 quenched the two films, and PET-MAD relaxed them, and then, with every mass set to 25 u, melted the middle of the stack at 5000 K, held it at 3200 K for 4.5 ps, cooled it to 1400 K in 9 ps and then to 100 K, and relaxed it. r²SCAN at 500 eV (PAW, Γ point, dipole correction) then relaxed it for up to 12 steps, towards 0.12 eV/Å. Atoms tagged 0 stayed where the potentials put them, and those tagged 2 moved as one body. The undoped stacks' and crystalline oxides' values were calculated beforehand in the DFT code, with the same PAW files. A threshold shift is the vacuum step of a blank, which is the same stack with a layer of HfO₂, less this stack's.", "check_against_measurements": "This method missed its check: for six elements, differences between mean shifts were 0.32 V off, where 0.25 was allowed and predicting no change gives 0.44. That supports a large change's direction, and not its size. The other quantities are unchecked. No measured shift was compared for Ge. Measured with Sc alone, in other stacks: −0.05 V for a whole film of its oxide, with fixed charge taken out (Adachi et al., ECS Transactions 11(4), 157, 2007).", "limits": "There is no silicon channel, gate metal or fixed charge, and the layer was put at the interface by hand. The potentials have no explicit long-range electrostatics. PET-MAD's energies favour large dipoles more than r²SCAN's do, so it probably exaggerates differences between layers. The slab's free faces can set its gap. The melt's height is fixed by an assumed volume for each oxide, which the added thickness mostly repeats.", "note": "This is one small glass. Its step scatters from glass to glass by 0.6 to 1.2 V, depending on the layer, so only the mean of many is a prediction. A state's shares are as the DFT code divides it among the atoms, and another division would give other shares.", "zero_of_the_shifts": "The blank only adds HfO₂ to HfO₂, which should shift nothing, yet its vacuum step lies 0.26 ± 0.05 V from that of the stack with no layer, for an unknown cause. So the zero of these shifts is unsure by about that much, and those from the blank were mostly more negative than the measured ones. This layer's mean shift is negative from the blank and positive from the stack with no layer, so the calculation doesn't show which way it moves a threshold.", "threshold_shift_of_all_cells_V": {"mean": -0.05, "standard_error": 0.074, "cells": 128, "mean_from_the_stack_with_no_layer": 0.215}, "r2SCAN": {"vacuum_step_hafnia_less_silica_eV": -1.324, "slab_gap_eV": 4.258, "highest_filled_state_shares": {"O": 0.95, "Si": 0.03, "Hf": 0.0, "Sc": 0.01, "Ge": 0.0}, "lowest_empty_state_shares": {"O": 0.35, "Si": 0.01, "Hf": 0.39, "Sc": 0.24, "Ge": 0.0}, "threshold_shift_V": -0.303, "largest_force_left_eV_per_angstrom": 0.107, "dopants": {"Ge": {"effective_coordination_number": 3.93, "oxygen_bond_angstrom": 1.745, "share_of_its_oxygens_on_Si": 0.12, "share_of_its_oxygens_on_Hf": 0.38}, "Sc": {"effective_coordination_number": 4.91, "oxygen_bond_angstrom": 2.075, "share_of_its_oxygens_on_Si": 0.5, "share_of_its_oxygens_on_Hf": 0.54}}, "Si_O_Si_bridges": 40, "oxygens_on_one_Si": 16, "O_O_bonds": 0}, "structure_from_the_learned_potentials": {"cell_angstrom": [10.5, 10.5, 29.0], "elements": "O O O Si O Si Si Si O O O O O O Si O Si Si O O O O O O Si O Si O O Si Si Si O Si O O O Si Si O O O O O O O O Si O O O Si O Si O O O O O O Si O Si O Si O Si O Si O Si O O O O O O O Hf O O O O O O Hf Hf Hf O Hf O Hf O O Hf O O O O O O O O O O Hf O O Hf O O O O Hf O Hf Hf O O O O Hf O Hf O O Hf O O O Hf Hf O O Hf Hf Hf Hf O Hf Hf O O Hf Sc O Ge O Sc O O Sc O O Sc Sc O Sc O O O Ge O O O", "tags": "101000111111111001111000110001010101111100111011101011100000001001110000112112112122122211111222121211211222112211112222212112211111212222212221111111111111111111111", "positions_angstrom": [[8.436, 7.631, 12.818], [4.009, 0.845, 5.919], [0.461, 4.156, 12.831], [4.506, 9.771, 6.034], [3.148, 3.468, 6.386], [2.521, 4.906, 6.982], [2.706, 6.078, 9.656], [9.423, 2.918, 9.361], [2.388, 4.696, 17.619], [8.88, 5.603, 11.392], [8.356, 3.022, 17.281], [0.521, 0.741, 11.594], [1.706, 5.161, 10.558], [6.14, 8.844, 13.872], [6.146, 2.375, 12.369], [4.399, 2.02, 8.279], [7.486, 9.611, 6.225], [4.545, 1.127, 9.747], [4.945, 2.52, 13.487], [2.941, 0.928, 10.184], [7.817, 9.941, 12.032], [7.993, 0.663, 6.084], [10.472, 0.589, 6.468], [8.596, 8.468, 5.811], [7.144, 8.591, 12.523], [6.586, 5.419, 10.169], [9.773, 7.464, 6.367], [3.448, 8.718, 5.322], [9.188, 4.302, 8.496], [1.531, 1.666, 10.756], [3.411, 1.947, 6.981], [7.654, 4.602, 11.073], [0.634, 7.739, 5.477], [0.006, 3.51, 14.224], [2.069, 1.305, 7.639], [3.405, 8.246, 13.773], [5.337, 6.394, 14.298], [9.597, 7.024, 11.829], [1.838, 4.341, 11.964], [8.347, 3.202, 10.571], [2.666, 6.396, 6.274], [0.243, 10.16, 8.864], [9.943, 8.026, 10.533], [2.274, 2.826, 11.624], [2.983, 4.989, 12.883], [9.349, 5.873, 6.294], [5.443, 10.206, 9.693], [4.806, 7.967, 14.445], [1.816, 7.474, 9.359], [8.902, 1.745, 8.362], [5.448, 1.901, 10.95], [9.834, 4.478, 7.007], [4.039, 6.34, 10.586], [9.474, 3.966, 18.09], [0.455, 2.552, 9.784], [1.863, 9.152, 7.163], [10.144, 7.732, 7.943], [6.03, 9.548, 5.452], [9.42, 3.087, 6.202], [0.948, 4.583, 7.156], [9.185, 1.55, 6.762], [3.348, 5.159, 8.34], [5.614, 6.693, 10.39], [7.209, 9.273, 7.788], [2.166, 7.961, 6.048], [1.323, 3.441, 15.288], [0.364, 8.385, 9.23], [6.532, 4.039, 12.203], [1.078, 0.036, 7.524], [4.611, 9.432, 7.631], [5.838, 8.989, 8.586], [5.655, 7.423, 8.974], [6.581, 3.873, 15.239], [3.976, 4.239, 15.457], [1.728, 4.297, 23.625], [5.531, 2.712, 17.906], [0.63, 7.799, 20.009], [4.166, 0.788, 23.675], [8.093, 2.339, 15.16], [8.538, 4.099, 19.503], [1.763, 2.55, 21.668], [10.332, 8.049, 16.037], [1.726, 0.797, 23.622], [6.979, 7.791, 23.626], [0.513, 0.674, 20.122], [5.604, 4.291, 22.152], [0.356, 4.293, 22.15], [8.272, 6.04, 23.25], [0.817, 4.346, 20.058], [7.119, 2.486, 19.304], [5.69, 9.778, 17.933], [1.508, 6.113, 19.25], [7.566, 5.717, 17.671], [4.169, 4.29, 23.676], [5.604, 0.789, 22.153], [9.417, 0.793, 23.678], [6.15, 7.696, 11.547], [1.765, 9.541, 21.668], [8.132, 0.822, 19.314], [9.42, 4.292, 23.675], [8.41, 7.653, 19.355], [0.268, 2.889, 17.982], [9.735, 2.544, 21.86], [1.835, 6.321, 15.327], [10.132, 5.517, 17.891], [8.27, 9.54, 23.251], [9.74, 9.545, 21.862], [4.487, 2.54, 21.862], [7.247, 9.564, 19.301], [3.371, 2.741, 19.313], [7.014, 6.042, 21.666], [9.738, 6.042, 21.856], [3.496, 6.08, 19.457], [4.278, 4.422, 18.583], [5.827, 7.632, 19.731], [6.415, 5.738, 15.98], [8.269, 2.542, 23.252], [4.489, 9.539, 21.86], [7.015, 9.536, 21.669], [6.979, 4.294, 23.622], [1.728, 7.79, 23.619], [4.261, 0.932, 18.451], [1.765, 6.038, 21.663], [8.931, 7.314, 17.274], [5.002, 5.986, 17.396], [4.489, 6.039, 21.859], [0.353, 0.795, 22.152], [2.148, 0.807, 18.396], [7.58, 7.356, 15.783], [5.847, 4.412, 19.941], [1.684, 9.511, 19.491], [1.405, 2.426, 19.618], [9.42, 7.79, 23.672], [5.674, 0.973, 19.986], [0.356, 7.791, 22.147], [5.607, 7.789, 22.152], [3.02, 6.039, 23.248], [3.019, 2.541, 23.251], [4.169, 7.789, 23.676], [7.27, 6.04, 19.632], [3.02, 9.538, 23.25], [7.012, 2.54, 21.67], [6.976, 0.79, 23.622], [4.319, 7.908, 18.184], [1.465, 7.75, 14.016], [3.66, 9.586, 19.358], [2.361, 4.829, 15.859], [10.004, 1.942, 14.173], [6.807, 9.597, 15.994], [8.174, 9.232, 17.484], [7.484, 1.863, 13.15], [4.721, 4.59, 13.5], [2.286, 7.901, 18.118], [0.476, 6.858, 12.611], [1.545, 1.701, 16.61], [9.478, 0.358, 12.772], [9.212, 4.139, 14.924], [5.041, 2.405, 15.614], [8.538, 10.424, 14.99], [6.516, 1.13, 15.804], [0.453, 0.204, 16.477], [10.072, 9.677, 15.425], [3.585, 1.387, 16.482], [4.893, 8.32, 16.061], [0.293, 9.523, 13.83]]}, "structure_after_r2SCAN": {"cell_angstrom": [10.5, 10.5, 29.0], "elements": "O O O Si O Si Si Si O O O O O O Si O Si Si O O O O O O Si O Si O O Si Si Si O Si O O O Si Si O O O O O O O O Si O O O Si O Si O O O O O O Si O Si O Si O Si O Si O Si O O O O O O O Hf O O O O O O Hf Hf Hf O Hf O Hf O O Hf O O O O O O O O O O Hf O O Hf O O O O Hf O Hf Hf O O O O Hf O Hf O O Hf O O O Hf Hf O O Hf Hf Hf Hf O Hf Hf O O Hf Sc O Ge O Sc O O Sc O O Sc Sc O Sc O O O Ge O O O", "tags": "101000111111111001111000110001010101111100111011101011100000001001110000112112112122122211111222121211211222112211112222212112211111212222212221111111111111111111111", "positions_angstrom": [[8.486, 7.629, 12.79], [4.009, 0.845, 5.919], [0.414, 4.032, 12.674], [4.506, 9.771, 6.034], [3.148, 3.468, 6.386], [2.521, 4.906, 6.982], [2.709, 6.082, 9.638], [9.455, 2.912, 9.342], [2.465, 4.517, 17.424], [8.851, 5.624, 11.308], [8.427, 2.841, 17.109], [0.541, 0.752, 11.513], [1.685, 5.162, 10.498], [6.15, 8.772, 13.756], [6.219, 2.334, 12.241], [4.399, 2.02, 8.279], [7.486, 9.611, 6.225], [4.562, 1.108, 9.709], [4.983, 2.446, 13.314], [2.968, 0.885, 10.152], [7.807, 9.868, 11.863], [7.993, 0.663, 6.084], [10.472, 0.589, 6.468], [8.596, 8.468, 5.811], [7.174, 8.532, 12.429], [6.573, 5.338, 10.068], [9.773, 7.464, 6.367], [3.448, 8.718, 5.322], [9.188, 4.302, 8.496], [1.57, 1.658, 10.687], [3.411, 1.947, 6.981], [7.668, 4.581, 10.996], [0.634, 7.739, 5.477], [0.036, 3.402, 14.096], [2.069, 1.305, 7.639], [3.43, 8.152, 13.632], [5.375, 6.287, 14.13], [9.617, 6.999, 11.786], [1.812, 4.313, 11.879], [8.394, 3.182, 10.558], [2.666, 6.396, 6.274], [0.243, 10.16, 8.864], [9.982, 8.029, 10.528], [2.338, 2.828, 11.522], [2.912, 4.956, 12.855], [9.349, 5.873, 6.294], [5.447, 10.182, 9.693], [4.827, 7.854, 14.295], [1.843, 7.488, 9.339], [8.902, 1.745, 8.362], [5.511, 1.919, 10.823], [9.834, 4.478, 7.007], [4.052, 6.286, 10.573], [9.571, 3.829, 17.864], [0.497, 2.56, 9.72], [1.863, 9.152, 7.163], [10.144, 7.732, 7.943], [6.03, 9.548, 5.452], [9.42, 3.087, 6.202], [0.948, 4.583, 7.156], [9.185, 1.55, 6.762], [3.348, 5.159, 8.34], [5.626, 6.621, 10.341], [7.209, 9.273, 7.788], [2.166, 7.961, 6.048], [1.401, 3.313, 15.079], [0.385, 8.392, 9.216], [6.575, 4.008, 12.136], [1.078, 0.036, 7.524], [4.611, 9.432, 7.631], [5.838, 8.989, 8.586], [5.655, 7.423, 8.974], [6.654, 3.712, 15.053], [4.049, 4.107, 15.297], [1.842, 4.139, 23.341], [5.61, 2.558, 17.636], [0.715, 7.652, 19.731], [4.281, 0.63, 23.391], [8.146, 2.215, 15.034], [8.646, 3.958, 19.28], [1.877, 2.392, 21.384], [10.407, 7.872, 15.723], [1.841, 0.639, 23.338], [7.094, 7.634, 23.342], [0.618, 0.527, 19.84], [5.718, 4.133, 21.868], [0.47, 4.136, 21.866], [8.387, 5.882, 22.966], [0.906, 4.19, 19.786], [7.221, 2.326, 19.053], [5.83, 9.645, 17.697], [1.613, 5.958, 19.002], [7.741, 5.516, 17.39], [4.284, 4.132, 23.392], [5.718, 0.631, 21.869], [9.531, 0.635, 23.394], [6.207, 7.573, 11.506], [1.879, 9.384, 21.384], [8.231, 0.665, 19.093], [9.534, 4.134, 23.391], [8.492, 7.47, 19.089], [0.348, 2.734, 17.708], [9.85, 2.387, 21.576], [1.938, 6.22, 15.236], [10.252, 5.366, 17.646], [8.385, 9.382, 22.967], [9.855, 9.387, 21.578], [4.602, 2.382, 21.578], [7.362, 9.402, 19.052], [3.482, 2.583, 19.063], [7.128, 5.885, 21.382], [9.853, 5.884, 21.572], [3.614, 5.945, 19.172], [4.381, 4.248, 18.302], [5.928, 7.501, 19.499], [6.547, 5.593, 15.742], [8.384, 2.384, 22.968], [4.603, 9.381, 21.576], [7.13, 9.378, 21.385], [7.093, 4.136, 23.338], [1.843, 7.633, 23.335], [4.355, 0.782, 18.182], [1.879, 5.881, 21.379], [9.04, 7.156, 17.02], [5.181, 5.825, 17.187], [4.604, 5.882, 21.575], [0.467, 0.638, 21.868], [2.253, 0.676, 18.129], [7.643, 7.252, 15.582], [5.94, 4.241, 19.668], [1.766, 9.368, 19.197], [1.514, 2.282, 19.338], [9.535, 7.632, 23.388], [5.762, 0.834, 19.717], [0.47, 7.633, 21.863], [5.722, 7.631, 21.868], [3.134, 5.881, 22.964], [3.133, 2.384, 22.967], [4.283, 7.631, 23.392], [7.336, 5.878, 19.346], [3.135, 9.38, 22.966], [7.127, 2.382, 21.386], [7.09, 0.633, 23.338], [4.386, 7.73, 17.963], [1.496, 7.641, 13.933], [3.745, 9.435, 19.077], [2.421, 4.687, 15.669], [10.058, 1.828, 14.098], [6.88, 9.454, 15.812], [8.332, 9.097, 17.245], [7.55, 1.787, 12.998], [4.691, 4.51, 13.336], [2.369, 7.745, 17.857], [0.477, 6.733, 12.562], [1.605, 1.496, 16.333], [9.486, 0.269, 12.626], [9.267, 4.053, 14.817], [5.1, 2.254, 15.392], [8.594, 10.277, 14.762], [6.586, 0.987, 15.618], [0.514, -0.038, 16.361], [10.12, 9.54, 15.221], [3.645, 1.217, 16.212], [4.909, 8.178, 15.906], [0.375, 9.459, 13.637]]}, "run_times": ["melt and quench of 2 cells with the learned potential PET-MAD, 64 runs (165 atoms): 1,991 to 5,880 s each on 4 vCPUs (AMD EPYC, Intel Xeon).", "r²SCAN relaxation, 128 runs (165 atoms): 129 to 1,307 s each on 16 vCPUs (AMD EPYC, Intel Xeon).", "HSE06 single point, 4 runs (165 atoms): 437 to 1,139 s each on 16 vCPUs (AMD EPYC, Intel Xeon)."]}